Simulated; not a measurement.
{"material": "amorphous Ta₄₀Al₃₁Hf₂₉ oxide", "nominal_atomic_percent": {"Al": 10.18, "Hf": 9.52, "O": 67.16, "Ta": 13.14}, "how_its_cells_were_made": "The learned potential PET-MAD-S 1.6 cooled 6 melts of about 103 atoms (starting temperature 4200 to 4500 K) at 93 to 99 K/ps, with its pressure corrected to DFT's, to 45% of their starting temperature, and then to 300 K in a few ps. VASP, in r²SCAN+rVV10 without spin, then relaxed each glass's atoms and volume at 0 K. Springs kept the hot anions from pairing. So fast a quench leaves more disorder than a real glass has, and the composition may really crystallise or unmix.", "cell": "Number 1 of 6. One cell's values scatter about the glass's.", "atoms_in_the_cell": {"Al": 11, "Hf": 10, "O": 69, "Ta": 13}, "structure": {"method": "A learned potential's quench, last relaxed in r²SCAN+rVV10 by our DFT code.", "cubic_cell_side_angstrom": 10.852, "positions_angstrom": {"Al": [[7.92, 5.64, 8.56], [6.13, 4.82, 6.28], [0.39, 7.94, 1.81], [4.77, 10.49, 7.04], [1.19, 6.46, 3.83], [8.66, 3.06, 5.56], [10.65, 1.96, 0.64], [1.25, 4.86, 1.12], [7.11, 5.1, 0.69], [4.06, 5.09, 0.56], [5.46, 2.1, 5.36]], "Hf": [[9.29, 6.16, 5.45], [7.96, 1.0, 3.11], [3.58, 7.71, 2.22], [9.99, 8.32, 7.94], [2.03, 5.79, 8.83], [7.55, 1.88, 10.79], [5.49, 10.62, 1.37], [7.08, 10.05, 9.14], [2.6, 7.66, 6.35], [8.16, 0.1, 6.27]], "O": [[6.83, 9.53, 5.44], [8.81, 6.6, 7.41], [0.96, 5.46, 10.4], [7.29, 9.59, 0.84], [1.34, 6.42, 2.02], [9.12, 2.67, 3.84], [2.7, 7.38, 4.23], [5.36, 5.65, 4.99], [6.91, 6.73, 1.51], [6.45, 0.34, 7.44], [8.37, 3.83, 0.63], [5.61, 4.43, 0.05], [2.83, 4.09, 1.46], [6.84, 2.95, 9.27], [0.75, 1.94, 7.09], [9.82, 8.17, 5.82], [3.1, 0.09, 7.48], [4.9, 3.04, 3.95], [2.7, 5.52, 6.64], [5.33, 7.93, 3.45], [0.57, 6.18, 5.48], [9.66, 7.84, 1.21], [8.88, 8.42, 9.62], [7.27, 4.6, 2.68], [10.32, 10.78, 6.28], [3.49, 6.76, 0.13], [4.52, 5.82, 2.28], [3.86, 9.97, 2.97], [3.59, 7.27, 8.27], [0.23, 9.89, 8.6], [3.63, 4.63, 9.52], [4.7, 8.78, 0.88], [6.25, 5.31, 7.98], [0.08, 3.56, 1.52], [0.88, 0.69, 1.03], [10.37, 2.37, 9.84], [7.21, 1.76, 5.0], [1.75, 4.72, 3.91], [9.15, 1.59, 1.51], [9.04, 10.5, 4.19], [5.91, 0.54, 10.39], [6.28, 8.13, 9.75], [5.36, 3.28, 6.73], [2.58, 3.0, 5.31], [6.59, 1.6, 1.73], [2.87, 9.4, 9.91], [3.59, 0.52, 0.73], [10.23, 4.02, 5.89], [6.39, 10.54, 3.2], [8.89, 2.02, 6.97], [2.6, 1.74, 2.93], [0.15, 8.01, 3.57], [1.01, 7.31, 7.88], [8.42, 0.5, 9.77], [8.98, 4.28, 8.47], [4.9, 9.84, 8.72], [7.77, 4.57, 5.7], [1.85, 8.92, 1.62], [7.87, 6.08, 10.24], [1.0, 10.6, 3.64], [4.26, 8.91, 6.09], [4.76, 0.49, 5.41], [9.85, 5.37, 3.35], [1.44, 9.37, 6.07], [4.29, 2.05, 8.94], [0.92, 4.3, 7.92], [8.37, 9.56, 7.59], [7.8, 6.87, 4.28], [1.76, 0.95, 9.31]], "Ta": [[5.28, 9.57, 4.5], [9.17, 3.94, 2.44], [3.46, 0.4, 9.61], [6.29, 6.18, 3.45], [10.23, 3.01, 8.12], [8.0, 7.91, 0.35], [10.71, 9.58, 4.78], [4.32, 8.18, 9.81], [2.16, 10.83, 2.14], [1.16, 0.14, 7.47], [1.38, 4.32, 5.95], [3.15, 3.38, 3.45], [5.21, 3.65, 8.83]]}}, "density": {"method": "The volume that VASP's r²SCAN+rVV10 gave after the learned potential's quench.", "known_error": "It was 4% from the measured density (root mean square) in 45 oxide glasses and dense films.", "g_per_cm3": 7.2}, "thermal_conductivity": {"method": "Calculated by the harmonic theory of Allen and Feldman, in r²SCAN+rVV10 without spin, by our plane-wave PAW DFT code. That relaxed the cell's atoms again at its volume, to 0.003 eV/Å, and found its force constants by perturbation theory, at 500 eV and Γ. They were interpolated to 4×4×4 wavevectors, with the long-ranged forces of the Born charges. A mode's diffusivity sums its couplings to the others by the heat flux, and we gave that sum's delta function a Gaussian's standard deviation of 1.2 meV, which is four spacings of the lower half of the modes. The modes have Bose–Einstein statistics, and the structure is frozen at every temperature. Anharmonicity, the long free paths of sound waves, any electrons' heat and a film's interfaces are left out.", "known_error": "It usually reads low, and it failed its check on films. For about 55 bulk oxide glasses at room temperature, it gave a median 0.8 of the measured value, and 0.65 to 1.1 for eight in ten. About a quarter of those were measured as diffusivities, which we multiplied by our own heat capacities. For 19 oxide and nitride films the median was 0.8 too, but that range was 0.5 to 1.6, and it predicted the changes between one laboratory's films no better than assuming none. In–Zn and In–Ga–Zn oxides read 0.45 to 0.75, and no oxide of Hf or Zr could be checked. Other temperatures are nearly unchecked, and the cold values can be much lower still, as Si₃N₄'s was at 100 K.", "at_300_k_w_per_m_k": 0.754, "along_x_y_and_z_at_300_k_w_per_m_k": [0.763, 0.695, 0.805], "by_temperature_w_per_m_k": {"100 K": 0.352, "150 K": 0.495, "200 K": 0.607, "250 K": 0.691, "300 K": 0.754, "400 K": 0.837, "500 K": 0.884, "600 K": 0.914}}, "dielectric_response": {"method": "Perturbation theory in r²SCAN+rVV10 by our DFT code, on a shifted 2×2×2 mesh, with the ions' part from the harmonic modes at Γ. One soft mode can dominate that part in a cell.", "known_error": "These weren't themselves checked against measurements. In 356 oxide cells both constants were a median 2% above those of a method in VASP, whose static constant erred by about 25% against measured oxides. That one was 1.6 to 1.8 times too high for five of nine films with much La or Zr, and only 0.4 to 0.6 of the four highest measured constants, those of Nb₂O₅, SrTa₂O₆, LaLuO₃ and a bismuth borate.", "electronic_dielectric_constant": 3.95, "static_dielectric_constant": 16.6, "mean_born_charges_e": {"Al": 3.06, "Hf": 5.02, "O": -2.32, "Ta": 5.86}}, "run_times": ["r²SCAN+rVV10 relaxation, perturbation theory with a field and Allen–Feldman sums in our DFT code (103 atoms): 685 s on 16 vCPUs (AMD EPYC)."]}